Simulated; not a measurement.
{"formula": "VAl", "space_group": "Pmma", "property": "orbital make-up of the electronic states", "method": {"name": "r²SCAN, with Löwdin's projections of the states", "program": "our DFT code", "known_error": "In our tests on 61 crystals, our DFT code and VASP agreed within 0.05 eV on a centre and 1 point on a share nine times in ten, but another choice of orbitals often changes a share by 10 to 60% of itself, and typically moves a centre by 0.1 eV, or by 0.3 for an early metal's d and 0.7 for a metal's p."}, "notes": ["Our DFT code projects the states on free atoms' orbitals, made orthogonal by Löwdin's method, and our own script averages over energy, so counts and shares are approximate.", "A shell's centre is the mean energy of the middle 80% of its filled states, over all its element's atoms, and its marks are the means around their 10% and 90% points. Its count includes its share of the bonds, so a formally empty shell has one too.", "Energies are from the Fermi level, and states are counted down to −17 eV. A shell may have gaps between its marks, so its centre is a mean and needn't be a level. Weight in a distant band can pull a mark far out, and the centre too.", "Densities of states are of both spins, and are converged to about 5%, except beside narrow peaks and in dips. Those at the Fermi level are averaged over about 0.1 eV, so beside a steep edge they take in its tail.", "The rest of the states lies in shells that aren't named, such as most elements' outer s, or in no orbital, as between the atoms. Most metals' empty p shells aren't projected on, so their neighbours' counts and shares take in part of that weight.", "The remaining notes are on the crystal's structure and ground state.", "r²SCAN can give a metal moments that are too large, or that the real one lacks, and can choose the wrong order."], "caution": "The crystal's structure or ground state is in some doubt; see the notes after the results.", "values": {"filled_shells": {"V 3d": {"electrons_per_atom": 4.0, "centre_eV": -1.72, "lower_mark_eV": -3.9, "upper_mark_eV": -0.5}, "Al 3p": {"electrons_per_atom": 2.4, "centre_eV": -3.68, "lower_mark_eV": -7.4, "upper_mark_eV": -1.3}}, "states_at_the_fermi_level_per_eV_per_atom": 0.61, "mean_states_per_eV_per_atom_in_ranges_from_the_fermi_level": {"−1.5 to 0 eV": 0.76, "−0.3 to 0 eV": 0.42, "0 to 0.3 eV": 0.88, "0 to 1.5 eV": 0.81}, "shares_at_the_fermi_level_percent": {"V 3d": 78, "Al 3p": 14, "the rest": 8}, "states_at_the_fermi_level_per_eV_per_atom_of_its_element": {"V 3d": 0.94, "Al 3p": 0.17}}, "structure": {"cell": {"a": 4.418, "b": 2.686, "c": 4.835}, "sites": [["V", "2e", 0.25, 0, 0.1403], ["Al", "2f", 0.25, 0.5, 0.6522]], "relaxed_in": "r²SCAN", "starting_structure": "a calculated one from the Open Quantum Materials Database"}, "ground_state": {"method": "r²SCAN", "program": "our DFT code", "energy_above_hull_meV_per_atom": 79, "magnetic_order": "antiferromagnetic"}, "notes_on_the_results": {"notes": ["Within 1.5 eV of the Fermi level the density of states, per eV and atom and averaged over about 0.1 eV, is highest (1.17) at the upper end of that range. Within 1.5 eV of the Fermi level it is lowest (0.39) at −0.20 eV.", "The remaining notes are on the crystal's structure and ground state.", "The crystal lies 79 meV per atom above another structure of this formula, one from OQMD in space group P2_1/m."]}, "run_times": {"this_property": ["Our DFT code, r²SCAN single point with density of states (8 atoms, 8×8×8 k-mesh, 2,940-point k-mesh for the density of states, spin-polarised): 29 s on 16 vCPUs (Intel Xeon)."]}}